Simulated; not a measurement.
{"formula": "Na2ZnMn2O6", "space_group": "C2/m", "property": "magnetocrystalline anisotropy and orbital moments", "method": {"name": "r²SCAN with spin–orbit coupling, in the projected form, by second variation", "program": "dft", "known_error": "On insulators with first-row d³ or high-spin d⁵ ions in our tests, it missed the measured anisotropy by up to 0.35 meV per magnetic atom. On eight of those in the DFT code, second variation missed by up to 0.13 meV, which was half of that crystal's measured value, and gave the wrong sign for one with a tiny anisotropy. r²SCAN has no unique form for spins that can tilt. On 60 random magnets with small cells, in the DFT code but with older PAW data and coarser k-meshes, the spin–orbit part in its multicollinear form, which we trust less, differed from the projected form's by a median of 21%, and had the other sign for 6. In the projected form, second variation came within 10% of self-consistent runs for 56 of the 58 of those that had both."}, "notes": ["These values belong to the calculated collinear order, which may well not be the real one, and another order would have others.", "The anisotropy is for 0 K, and includes the dipolar energy. We haven't tested the orbital moments against measurements.", "An element's sites are numbered as they come in the structure.", "The remaining notes are on the crystal's structure and ground state.", "In our tests on oxides, the gap in r²SCAN with a U missed measured ones by 0.5 eV on average, and was about as often too wide as too narrow.", "r²SCAN+U can choose the wrong magnetic order, or give one to a crystal that really has none."], "caution": "Some of these results are doubtful; see the notes after them.", "structure": {"cell": {"a": 5.014, "b": 8.834, "c": 5.643, "beta": 106.19}, "sites": [["Na", "4g", 0, 0.1606, 0], ["Zn", "2c", 0, 0, 0.5], ["Mn", "4h", 0, 0.3346, 0.5], ["O", "4i", 0.2935, 0, 0.3111], ["O", "8j", 0.2368, 0.1826, 0.6902]], "relaxed_in": "r²SCAN+U (U = 1.7 eV on Mn)", "starting_structure": "a calculated one from the Alexandria database"}, "values": {"anisotropy_constant_MJ_per_m3": 0.025, "anisotropy_energy_meV_per_magnetic_atom": 0.0094, "easy_axis": "[103]", "hard_axis": "[1 0 −0.02]", "direction_is_clear_of_the_known_error": false, "spin_magnetisation_T": 0.58, "orbital_moments_μB": {"spins along [103]": {"Mn": -0.014, "O2": 0.002}, "spins along b": {"Mn": -0.012, "O2": 0.002}}}, "ground_state": {"method": "r²SCAN+U", "program": "dft", "energy_above_hull_meV_per_atom": 0, "magnetic_order": "ferromagnetic", "kind_of_order_is_decided_in_this_method": false}, "notes_on_the_results": {"notes": ["Spin–orbit coupling is added to the collinear state by second variation. In r²SCAN the spin moments within atomic spheres are Mn 2.56 μB. This calculation leaves out the U, so its moments and gap differ from the ground state's. Without spin–orbit coupling, and on a rough k-mesh, the gap is about 2.3 eV.", "The easiest direction comes out as [103]. Spins along b cost 0.0094 meV per magnetic atom more, and along [1 0 −0.02], the hardest, 0.0231. The barrier between the first two is K = 0.0252 MJ/m³, to within about 0.0003 from the k-points and their smearing. K is less than semilocal functionals usually miss by in an insulator, so which direction is easier isn't settled.", "In meV per magnetic atom, the energy along b less that along [103] is made of +0.054 from spin–orbit coupling in second variation and −0.044 from the dipolar fields between the atoms (without a sample's shape). Half the change in each element's spin–orbit energy is Na +0.000, Zn −0.005, Mn +0.054, O +0.004. That splits what two elements cause together equally between them, and would add up to the first part if second order were exact.", "Orbital moments are means over a site's atoms, projected on orthogonalised (Löwdin) atomic orbitals, in second variation, and positive where parallel to the atom's spin.", "The anisotropy field 2|K|/M would be 0.109 T and the hardness 0.31, but no field, magnetic hardness or energy product is given as a value, since K's sign isn't settled.", "The dipolar part is summed over the spin density of the run without spin–orbit coupling. It leaves out each atom's field on itself, taking an atom to be all the points that lie nearest to it. With touching spheres as the atoms, it would be −0.040 meV per magnetic atom, in place of −0.044.", "In its projected form, r²SCAN sees the spin density only along the direction that is being tested, so a tilt of the spins away from that direction has no exchange field.", "The finest k-mesh has 800 points, with a smearing of 0.05 eV. The directions are compared by their free energies at that smearing. The PAW data and the cutoff, of 594 eV, are the defaults of the DFT code.", "The remaining notes are on the crystal's structure and ground state.", "The magnetic order is undecided, since the lowest states are too close to rank with confidence.", "The gap depends on the order: in r²SCAN+U and on the same k-points, another state, with opposed spins and no net moment, has a gap that is 0.11 eV wider."]}, "run_times": {"this_property": ["r²SCAN single point (11 atoms, 100 k-points, spin-polarised): 16 s on 4 vCPUs (Intel Xeon).", "NumPy and SciPy, dipolar sum over the spin density: 9 s on 4 vCPUs (Intel Xeon).", "r²SCAN single point with force-theorem magnetic anisotropy, continued from the converged state (11 atoms, 100 k-points, 800-point k-mesh for the non-self-consistent bands, spin-polarised): 3.0 min on 4 vCPUs (Intel Xeon).", "Together these used 14 vCPU-minutes."]}}